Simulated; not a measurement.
{"material": "amorphous Hf₅₄Y₃₀Al₁₆ oxynitride with 40% N", "family": "amorphous high-κ oxides", "design": {"base": "Hf", "second": "Y", "second_percent": 30, "third": "Al", "third_percent": 16, "fourth": null, "fourth_percent": 0, "nitrogen": 40}, "nominal_atomic_percent": {"Al": 6.46, "Hf": 21.82, "N": 23.84, "O": 35.76, "Y": 12.12}, "method": "One cell of this glass, which learned potentials quenched from the melt and DFT then relaxed. One cell's values scatter about the glass's. Springs kept the hot anions from pairing. So fast a quench leaves more disorder than a real glass has, and the composition may really crystallise or unmix. VASP then calculated the cells in r²SCAN+rVV10 at one k-point, without spin. A cell counts as relaxed if no force is over 0.15 eV/Å. A learned potential proposes how the ions follow a strain or a field, and directions in which it slides are pinned. That can leave one cell's modulus a fifth too high. The moduli are Voigt's averages, an upper bound. Neighbours are counted within 1.32 times the cation's usual distance to its three nearest anions, and their means are over the cations. The mean bond length averages each kind of bond's median. The formation energy is from the elements' crystals and molecules, whose runs had their own cutoff and k-meshes, with no correction. The electrons' responses are plain r²SCAN's. The spectrum is of independent electrons on a finer mesh, with the empty bands raised by HSE06's shift. Tauc's line is fitted where α is 30,000 to 200,000 per cm, and no gap is given where it ends well below the cells' lowest transitions. The index is at 633 nm, from ε∞ in a finite field, with that spectrum's dispersion.", "check_against_measurements": {"summary": "Against measurements on dense films and bulk glasses of oxides and oxynitrides, this method's mean error, and its root-mean-square error in a change, were: density 1% low and 5% (45 cases); Young's modulus 18% low and 21% (29 cases); index 1% high and 3% (34 cases); dielectric constant κ 3% low and 37% (76 cases); Tauc gap 13% low and 23% (31 cases, and 1 with no value). Over amorphous materials of all sorts, they were 1% high and 2% for 50 bond lengths, and 1% high and 13% for 53 coordination numbers. No formation energy or thermal conductivity was compared.", "properties": {"density": {"bar": "met", "least_change_taken_as_resolved": "12%"}, "Young's modulus": {"bar": "missed, with an error in a change of 21% (23% among films), against a bar of 11% and 64% for predicting no change", "least_change_taken_as_resolved": "26%"}, "refractive index": {"bar": "missed, with an error in a change of 4.1% among films, against a bar of 3.5% and 19% for predicting no change", "least_change_taken_as_resolved": "7%"}, "dielectric constant κ": {"bar": "missed, with an error in a change of 37% (45% among films), against a bar of 15% and 90% for predicting no change", "least_change_taken_as_resolved": "57%"}, "Tauc gap": {"bar": "missed, with an error in a change of 23%, against a bar of 9% and 39% for predicting no change", "least_change_taken_as_resolved": "26%"}, "mean bond length": {"bar": "missed, with an error in a change of 2.7% among films, against a bar of 2% and 22% for predicting no change", "least_change_taken_as_resolved": "4%"}, "mean coordination number": {"bar": "missed, with an error in a change of 13% (15% among films), against a bar of 10% and 69% for predicting no change", "least_change_taken_as_resolved": "17%"}}}, "atoms_in_the_cell": {"Al": 7, "Hf": 21, "N": 23, "O": 36, "Y": 12}, "density_g_per_cm3": 7.527, "youngs_modulus_gpa": 150.182, "mean_coordination": 5.7, "mean_bond_length_angstrom": 2.16, "formation_energy_ev_per_atom": -2.867, "static_dielectric_constant": 19.83, "refractive_index": 2.274, "tauc_gap_ev": 3.605, "bulk_modulus_gpa": 113.268, "shear_modulus_gpa": 58.71, "electronic_dielectric_constant": 4.904, "hse06_gap_between_levels_at_gamma_ev": 3.396, "failures": [], "structure_from_the_learned_potential": {"cubic_cell_side_angstrom": 10.933, "positions_angstrom": {"Al": [[10.724, 6.795, 8.174], [1.477, 7.328, 3.442], [3.627, 3.31, 0.575], [9.307, 1.929, 1.879], [8.15, 0.061, 10.405], [1.45, 2.279, 2.435], [5.131, 0.73, 4.648]], "Hf": [[9.349, 4.64, 9.627], [7.56, 8.5, 1.542], [3.238, 5.383, 8.591], [0.877, 4.437, 0.5], [9.726, 4.662, 2.897], [1.264, 2.774, 8.319], [10.323, 9.197, 5.467], [7.749, 1.075, 6.944], [10.33, 7.112, 1.079], [2.529, 0.353, 10.798], [2.094, 8.337, 10.083], [10.809, 10.259, 1.452], [8.024, 10.6, 4.103], [5.362, 8.415, 10.146], [9.277, 3.804, 6.38], [6.193, 5.92, 7.489], [6.987, 3.522, 4.151], [4.559, 3.173, 6.626], [4.742, 8.831, 2.741], [10.435, 1.414, 5.043], [2.555, 0.006, 4.838]], "N": [[4.017, 10.689, 3.368], [8.479, 6.735, 2.191], [8.798, 8.77, 4.171], [0.036, 2.615, 6.743], [3.643, 9.516, 10.897], [9.862, 5.111, 0.687], [9.738, 0.584, 3.141], [7.293, 7.42, 6.687], [6.485, 10.882, 5.607], [10.468, 8.348, 7.299], [2.02, 0.984, 8.879], [0.79, 9.838, 10.522], [4.127, 1.676, 0.075], [3.783, 1.258, 5.86], [6.153, 4.483, 5.984], [2.41, 3.72, 1.857], [0.117, 3.531, 9.788], [8.146, 3.333, 2.363], [2.664, 3.907, 7.306], [8.29, 2.274, 5.336], [9.221, 10.862, 6.0], [5.659, 7.582, 1.191], [6.618, 9.99, 2.544]], "O": [[1.253, 8.654, 4.672], [3.801, 3.803, 4.828], [1.422, 6.58, 0.299], [5.059, 4.35, 0.647], [9.394, 8.948, 0.779], [3.217, 7.321, 2.81], [5.834, 1.949, 3.575], [10.818, 2.976, 1.867], [0.794, 10.827, 5.965], [5.478, 7.845, 4.314], [2.11, 6.171, 4.936], [0.348, 6.063, 2.789], [1.484, 1.717, 4.112], [3.847, 6.976, 9.887], [7.222, 9.379, 10.548], [8.336, 2.969, 7.997], [9.756, 6.896, 9.686], [8.676, 10.759, 8.718], [1.539, 6.58, 8.355], [5.026, 4.399, 8.481], [10.588, 3.583, 4.423], [2.228, 9.2, 8.292], [7.517, 4.287, 10.214], [5.682, 1.72, 7.796], [8.613, 5.007, 4.67], [9.852, 5.354, 7.649], [6.614, 6.956, 9.285], [3.543, 9.522, 6.064], [5.474, 9.483, 8.385], [6.099, 5.222, 3.283], [0.618, 8.517, 2.199], [6.906, 1.179, 10.859], [4.296, 6.644, 6.976], [9.437, 0.752, 0.503], [2.753, 4.363, 10.253], [1.454, 0.741, 1.553]], "Y": [[8.232, 8.366, 8.545], [7.606, 6.894, 4.432], [6.06, 2.795, 9.707], [0.234, 10.49, 8.324], [2.213, 7.861, 6.523], [3.723, 6.113, 1.012], [1.69, 3.933, 5.206], [4.386, 5.819, 4.587], [5.573, 0.899, 1.644], [5.683, 8.905, 6.264], [3.896, 0.056, 7.844], [7.069, 5.183, 1.216]]}}, "structure_relaxed_by_dft": {"cubic_cell_side_angstrom": 10.92, "positions_angstrom": {"Al": [[10.706, 6.788, 8.162], [1.479, 7.299, 3.427], [3.62, 3.283, 0.534], [9.301, 1.934, 1.86], [8.123, 0.068, 10.414], [1.451, 2.263, 2.424], [5.09, 0.728, 4.662]], "Hf": [[9.346, 4.645, 9.607], [7.598, 8.513, 1.655], [3.24, 5.398, 8.583], [0.885, 4.421, 0.504], [9.716, 4.672, 2.899], [1.279, 2.777, 8.305], [10.249, 9.167, 5.42], [7.722, 1.067, 6.96], [10.337, 7.103, 1.053], [2.52, 0.334, 10.79], [2.102, 8.313, 10.074], [10.785, 10.246, 1.462], [7.956, 10.653, 4.086], [5.388, 8.412, 10.179], [9.263, 3.793, 6.359], [6.2, 5.919, 7.516], [6.971, 3.527, 4.137], [4.552, 3.175, 6.623], [4.703, 8.841, 2.707], [10.426, 1.403, 5.03], [2.537, 0.018, 4.837]], "N": [[3.986, 10.695, 3.36], [8.516, 6.687, 2.224], [8.701, 8.796, 4.067], [0.042, 2.592, 6.738], [3.655, 9.49, 0.001], [9.851, 5.095, 0.666], [9.731, 0.592, 3.126], [7.302, 7.415, 6.68], [6.446, 10.878, 5.628], [10.471, 8.335, 7.261], [2.019, 0.972, 8.849], [0.781, 9.811, 10.495], [4.115, 1.656, 0.004], [3.751, 1.275, 5.877], [6.164, 4.495, 5.987], [2.435, 3.682, 1.846], [0.13, 3.529, 9.769], [8.133, 3.332, 2.357], [2.668, 3.928, 7.278], [8.277, 2.244, 5.32], [9.202, 10.831, 6.002], [5.706, 7.551, 1.238], [6.565, 10.046, 2.537]], "O": [[1.2, 8.599, 4.66], [3.826, 3.796, 4.817], [1.438, 6.555, 0.304], [5.074, 4.293, 0.633], [9.384, 8.919, 0.794], [3.216, 7.304, 2.795], [5.832, 1.941, 3.616], [10.812, 2.975, 1.879], [0.765, 10.774, 5.9], [5.467, 7.856, 4.289], [2.119, 6.157, 4.913], [0.384, 6.01, 2.761], [1.475, 1.717, 4.102], [3.871, 6.963, 9.899], [7.224, 9.386, 10.595], [8.311, 2.957, 7.981], [9.765, 6.902, 9.677], [8.638, 10.752, 8.719], [1.538, 6.588, 8.368], [5.016, 4.405, 8.465], [10.563, 3.59, 4.451], [2.244, 9.194, 8.287], [7.497, 4.329, 10.153], [5.687, 1.728, 7.781], [8.601, 4.992, 4.676], [9.837, 5.348, 7.625], [6.634, 6.953, 9.305], [3.52, 9.517, 6.05], [5.502, 9.458, 8.394], [6.08, 5.22, 3.272], [0.626, 8.492, 2.19], [6.909, 1.211, 10.882], [4.315, 6.663, 6.984], [9.438, 0.741, 0.494], [2.764, 4.365, 10.24], [1.445, 0.725, 1.548]], "Y": [[8.209, 8.383, 8.556], [7.573, 6.859, 4.432], [6.075, 2.8, 9.689], [0.233, 10.475, 8.286], [2.18, 7.861, 6.516], [3.743, 6.066, 1.026], [1.706, 3.915, 5.184], [4.384, 5.83, 4.596], [5.533, 0.955, 1.652], [5.655, 8.878, 6.257], [3.905, 0.054, 7.848], [7.068, 5.204, 1.188]]}}, "run_times": ["melt and quench on the learned potential PET-MAD-S 1.6 (with VASP's single points, to correct its pressure), 6 runs (99 atoms): 5,927 to 6,587 s each on 4 vCPUs (AMD EPYC, Intel Xeon).", "r²SCAN+rVV10 relaxation in VASP, 6 runs (99 atoms): 351 to 2,040 s each on 16 vCPUs (AMD EPYC, Intel Xeon).", "r²SCAN response to a field in VASP, 4 runs (99 atoms): 823 to 2,092 s each on 16 vCPUs (AMD EPYC, Intel Xeon).", "r²SCAN+rVV10 force constants in VASP, 4 runs (99 atoms): 491 to 962 s each on 16 vCPUs (AMD EPYC, Intel Xeon).", "r²SCAN+rVV10 elastic constants in VASP, 6 runs (99 atoms): 734 to 1,566 s each on 16 vCPUs (AMD EPYC, Intel Xeon).", "HSE06 levels in VASP, 4 runs (99 atoms): 181 to 409 s each on 16 vCPUs (AMD EPYC, Intel Xeon).", "r²SCAN optical spectrum in VASP, 4 runs (99 atoms): 600 to 1,168 s each on 16 vCPUs (AMD EPYC, Intel Xeon)."]}